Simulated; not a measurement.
{"formula": "HfZnPN", "space_group": "R-3m", "property": "refractive index and optical absorption", "method": {"name": "r²SCAN by independent particles, moved to HSE06's gap, without excitons, local fields, phonons or spin–orbit coupling", "program": "dft", "known_error": "In our tests on 54 crystals with direct gaps over 1.2 eV, it missed the refractive index measured below the gap by 3% on average, while Abbe numbers were about a quarter too high, and absorption near the edge was often only half the measured."}, "caution": "Some of these results are doubtful; see the notes after them.", "structure": {"cell": {"a": 3.719, "c": 29.768}, "sites": [["Hf", "6c", 0, 0, 0.1245], ["Zn", "6c", 0, 0, 0.3048], ["P", "6c", 0, 0, 0.3911], ["N", "6c", 0, 0, 0.1953]], "relaxed_in": "r²SCAN", "starting_structure": "a calculated one from the Alexandria database"}, "values": {"refractive_index_at_long_wavelengths": 3.31, "electronic_permittivity": 10.9, "refractive_index_at_589_nm": 3.86, "refractive_index_at_589_nm_by_polarisation": {"across c": 3.81, "along c": 3.98}, "birefringence_at_long_wavelengths": 0.238, "birefringence_at_589_nm": 0.171, "abbe_number": null, "onset_of_direct_absorption_at_1_per_μm_eV": 2.0, "onset_above_band_gap_eV": 1.16, "onset_of_direct_absorption_at_10_per_μm_eV": 2.71, "direct_absorption_at_589_nm_per_μm": 3.2, "efficiency_of_an_ideal_solar_cell_0.5_μm_thick_by_direct_absorption_percent": 8.0}, "ground_state": {"method": "r²SCAN", "program": "dft", "energy_above_hull_meV_per_atom": 40, "magnetic_order": "none"}, "notes_on_the_results": {"notes": ["Every transition is moved up by 0.31 eV, which makes the least direct gap 1.68 eV, as in HSE06. The band gap in HSE06 is 0.83 eV, and without phonons nothing is absorbed between the two.", "The transition across r²SCAN's least direct gap, at Γ, is weak: its Kane energy 2|p|²/m is 0.30 eV, as a mean over polarisations (0.45 across c and 0.00 along c). That is summed over the 2 transitions within about 0.03 eV of the lowest. The first transition at that point whose mean Kane energy is 1 eV or more lies 0.46 eV higher.", "Direct absorption that is under 1 per μm, but can still matter in a thick piece, begins at the least direct gap of 1.68 eV.", "Some polarisation reaches 1 per μm at 1.98 eV, and at 2.15 eV all of them do, a spread of 0.17 eV. By axis, it is first reached at 1.98 eV across c and 2.15 eV along c.", "Up to 9 eV, the mean ε₂, smoothed by 0.1 eV, has a peak of 21 at 4.4 eV.", "Light of 589 nm lies above the direct gap, so the index there is the real part of a complex one, which we haven't tested and which can change fast with the wavelength. The mean index rises by 0.2981 from 656 to 486 nm, for an Abbe number of 9.6, which doesn't count, since the crystal absorbs at or near those wavelengths.", "Sunlight (AM1.5G) offers 52.7 mA/cm² above the band gap of 0.83 eV, of which a film 500 nm thick on a mirror, with no reflection at its front, absorbs 16.7 by direct transitions. With only the radiative loss of a perfect absorber with that gap, a film's efficiency would be 8.0%. With so indirect a gap a real film also absorbs with a phonon's help, as silicon does, and could be far more efficient.", "Spin–orbit coupling, which is left out, narrows the least direct gap by 0.05 eV, and may move the onsets by as much.", "The onsets share the error of HSE06's gap. In our tests on 27 semiconductors to which it gave under 1 eV, HSE06 missed the measured gap by 0.2 eV on average.", "The remaining notes are on the crystal's structure and ground state.", "In r²SCAN, a gap as narrow as this crystal's is often half the real one, or less."]}, "run_times": {"this_property": ["HSE06 single point with band energies (8 atoms, 128 k-points, bands at 1 k-point): 14 s on 16 vCPUs (AMD EPYC).", "r²SCAN single point with independent-particle optics (8 atoms, 338 k-points, 169-point k-mesh for the optics, 84 bands, k·p interpolation between the k-points): 39 s on 4 vCPUs (AMD EPYC).", "r²SCAN single point with independent-particle optics (8 atoms, 338 k-points, 1 k-point for the optics, 22 empty bands): 17 s on 4 vCPUs (AMD EPYC).", "Together these used 7.5 vCPU-minutes."]}}